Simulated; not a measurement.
{"formula": "RaMnPoO6", "space_group": "P312", "property": "refractive index and optical absorption", "method": {"name": "r²SCAN by independent particles, moved to HSE06's gap, without excitons, local fields, phonons or spin–orbit coupling", "program": "dft", "known_error": "We have no test on magnets, and in our tests on 54 other crystals with direct gaps over 1.2 eV, it missed the refractive index measured below the gap by 3% on average."}, "notes": ["In a magnet one shift for all transitions is crude, and those within an ion's own shell, which colour many such crystals, are missing. If p, d or f levels of Po form a band edge, spin–orbit coupling mixes them, which can brighten a weak or forbidden transition, though not one that parity forbids, and can shrink the spread between polarisations.", "The onsets share the error of HSE06's gap. In our tests on 44 magnetic insulators of 3d metals, HSE06 missed the measured gap, mostly an edge of absorption, by 0.7 eV on average, and was usually too wide.", "The remaining notes are on the crystal's structure and ground state.", "Nearly all the compounds of Po and Ra from which the hull is built are copies of like elements' compounds, so a missing competing phase is likelier than usual.", "r²SCAN can choose the wrong magnetic order, or give one to a crystal that really has none."], "caution": "Some of these results are doubtful; see the notes after them.", "structure": {"cell": {"a": 5.27, "c": 5.994}, "sites": [["Ra", "1a", 0, 0, 0], ["Mn", "1d", "1/3", "2/3", 0.5], ["Po", "1f", "2/3", "1/3", 0.5], ["O", "6l", 0.021, 0.3971, 0.6865]], "relaxed_in": "r²SCAN", "starting_structure": "a guess, made by putting other elements into another crystal's structure, with its cell estimated from like compounds, by learned potentials and a fit to DFT's volumes"}, "values": {"refractive_index_at_long_wavelengths": 2.1, "electronic_permittivity": 4.41, "refractive_index_at_589_nm": 2.19, "refractive_index_at_589_nm_by_polarisation": {"across c": 2.26, "along c": 2.06}, "birefringence_at_long_wavelengths": 0.156, "birefringence_at_589_nm": 0.197, "abbe_number": 14, "onset_of_direct_absorption_at_1_per_μm_eV": 3.16, "onset_above_band_gap_eV": 0.24, "onset_of_direct_absorption_at_10_per_μm_eV": 3.68, "direct_absorption_at_589_nm_per_μm": 0, "efficiency_of_an_ideal_solar_cell_0.5_μm_thick_by_direct_absorption_percent": 3.3}, "ground_state": {"method": "r²SCAN", "program": "dft", "energy_above_hull_meV_per_atom": 59, "magnetic_order": "antiferromagnetic"}, "notes_on_the_results": {"notes": ["Every transition is moved up by 1.31 eV, which makes the least direct gap 2.97 eV, as in HSE06. The band gap in HSE06 is 2.92 eV, and without phonons nothing is absorbed between the two.", "The transition across r²SCAN's least direct gap is weak: its Kane energy 2|p|²/m is 0.05 eV, as a mean over polarisations (0.08 across c and 0.00 along c). The first transition at that point whose mean Kane energy is 1 eV or more lies 1.28 eV higher.", "Some polarisation reaches 1 per μm at 3.04 eV, and at 3.33 eV all of them do, a spread of 0.29 eV. By axis, it is first reached at 3.12 eV across c and 3.33 eV along c.", "Up to 10 eV, the mean ε₂, smoothed by 0.1 eV, has peaks of 4.8 at 5.2 eV, 4.5 at 5.9 eV, 4.1 at 7.0 eV and 3.5 at 8.7 eV.", "Sunlight (AM1.5G) offers 2.3 mA/cm² above the band gap of 2.92 eV, of which a film 500 nm thick on a mirror, with no reflection at its front, absorbs 1.4 by direct transitions. With only the radiative loss of a perfect absorber with that gap, a film's efficiency would be 3.3%.", "The order of its spins splits polarisations that the given structure makes alike, so the spread of the onsets is unsure, and the birefringence may owe something to that order.", "The remaining notes are on the crystal's structure and ground state.", "A non-collinear magnetic order, of which none was calculated, is likely to be lower.", "Without a U, the gap in r²SCAN of a compound with moments on an open d shell can be several times too narrow."]}, "run_times": {"this_property": ["HSE06 single point with band energies (18 atoms, 24 k-points, bands at 5 k-points, spin-polarised): 66 s on 32 vCPUs (Intel Xeon).", "r²SCAN single point with independent-particle optics, 2 runs (18 atoms, 162 k-points, spin-polarised): 3.6 min (1 k-point for the optics, 47 empty bands) and 71 min (80 empty bands, k·p interpolation between the k-points) on 16 vCPUs (Intel Xeon).", "Together these used 21 vCPU-hours."]}}